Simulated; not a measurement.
{"formula": "BaNpS3", "space_group": "Pnma", "property": "magnetic ground state among collinear orders", "method": {"name": "r²SCAN+rVV10", "program": "dft", "known_error": "On compounds of Ce, Yb and the actinides in our tests, it told rightly whether a magnet has a net moment or is an antiferromagnet in 29 of 41, and gave moments to 30 of 43 that have no magnetic order."}, "notes": ["The moments are spins alone, and a site's is that within a sphere whose radius is about 0.4 of its atom's shortest bond.", "A label such as S1 counts that element's sites, in the structure's order.", "The values with spin–orbit coupling rest on a further run, with no atom moved and the spins started along c. All the others leave it out. A small change in an actinide's spin doesn't show that the coupling matters little.", "A partly filled 5f shell has several states in r²SCAN, and a calculation can end in one that is up to 0.1 eV per atom above the lowest, with another gap and another ranking of the magnetic orders.", "The moments on neptunium are the spins alone, without the orbital moment, which opposes the spin and is usually as large or larger. The real moments on neptunium, and their order, may be quite different, or they may vanish.", "r²SCAN puts the filled 5f levels of neptunium too high and the empty ones too low, so the real gap may be much wider than r²SCAN's.", "With spin–orbit coupling a gap in r²SCAN+rVV10 is usually too narrow, so it needn't be nearer the real one than the gap without."], "caution": "Some of these results are doubtful; see the notes after them.", "structure": {"cell": {"a": 7.437, "b": 10.329, "c": 7.206}, "sites": [["Ba", "4c", 0.0591, 0.25, 0.4841], ["Np", "4a", 0, 0, 0], ["S", "4c", 0.48, 0.25, 0.5869], ["S", "8d", 0.2038, 0.5458, 0.7024]], "relaxed_in": "r²SCAN+rVV10", "starting_structure": "a guess, made by putting other elements into another crystal's structure, and relaxing or resizing it with learned potentials"}, "values": {"magnetic_order": "ferromagnetic", "kind_of_order_is_decided_in_this_method": true, "net_moment_μB_per_formula_unit": 3.0, "magnetisation_T": 0.25, "site_moments_μB": {"Np": 2.9, "S1": -0.06, "S2": -0.06}, "with_spin_orbit": {"sizes_of_spin_moments_μB": {"Np": 2.74}, "net_spin_moment_μB_per_formula_unit": 2.87}, "without_it_on_the_same_k_points": {"sizes_of_spin_moments_μB": {"Np": 2.9}, "net_spin_moment_μB_per_formula_unit": 3.0}, "list_of_orders": [{"order": "parallel spins", "energy_meV_per_magnetic_atom": 0}, {"order": "spins opposed in 1/6 of the Np–Np pairs at 5.17 Å, none at 7.21 Å and half at 7.31 Å", "energy_meV_per_magnetic_atom": 1.6}, {"order": "spins opposed in 1/3 of the Np–Np pairs at 5.17 Å, half at 7.21 Å and half at 7.31 Å", "energy_meV_per_magnetic_atom": 3.1}, {"order": "spins opposed in 1/3 of the Np–Np pairs at 5.17 Å, none at 7.21 Å and all at 7.31 Å", "energy_meV_per_magnetic_atom": 3.3}, {"order": "spins opposed in all of the Np–Np pairs at 5.17 Å, none at 7.21 Å and none at 7.31 Å", "energy_meV_per_magnetic_atom": 7.8}]}, "ground_state": {"method": "r²SCAN+rVV10", "program": "dft", "energy_above_hull_meV_per_atom": 0}, "notes_on_the_results": {"notes": ["By their coarse meshes of k-points, the list's energies can be several meV off.", "The pairs that S bridges at over 140° are Np–S–Np at 5.17 Å (151 to 152°).", "This is the lowest state found from 19 collinear starts. The list's distances and energies, per Np, are from rougher runs with fewer k-points, on the structure relaxed from parallel spins. With the full k-points, and relaxed only where that promised a gain, the best other state of short period (spins opposed in 1/3 of the pairs at 5.17 Å, none at 7.21 Å and all at 7.31 Å) lies 3.3 meV per Np higher. An order that turns over less often, as with two layers up and two down, or unevenly, as with one spin in four, lies closer to parallel spins, at +1.6 meV per Np with the full k-points, but isn't counted as the best other state. At least one more order whose period is longer than the shortest in its direction lies closer too, and isn't counted either. The list leaves out further states, from +3.4 up."]}}